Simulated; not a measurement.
{"material": "LuB₂ on Ge(001)", "family": "metallic compounds on silicon and germanium", "design": {"semiconductor": "Ge", "face": "(001)", "contact": "LuB2"}, "name": "LuB₂ on Ge(001)", "semiconductor": "Ge", "semiconductor_face": "(001)", "contact": "LuB2", "contact_structure": "relaxed from COD 1510749", "contact_space_group": "P6/mmm", "spin": "none, so any magnetic order is left out", "terminating_element": null, "segregated_element": null, "method": "Periodic cells of alternating semiconductor and contact, each with two interfaces and its own orientation of the contact, which takes the strain. The learned potential PET-MAD chose each cell's endings and arrangement. Our DFT code then relaxed all but the semiconductor's middle in r²SCAN (PAW, 480 eV). A barrier joins r²SCAN's Fermi level to the bulk's HSE06 band edges through the electrostatic potential in that middle, with spin–orbit coupling in the valence edge. It and the interface energy are means of the cell's two interfaces. The interface energy is against the bulk semiconductor and the strained contact, whose strain energy is the learned potential's, at the chemical potentials given, which are in the middle of any range that is left free, and against the pure element for any added atoms. That with no reservoir has each cell at the potentials that favour it least, of those that the two crystals allow. A relaxation has settled once its forces are under 0.12 eV/Å and the next step promises under 0.03 eV, or once they are under 0.35 eV/Å and two steps have gained under 0.03 eV.", "check_against_measurements": {"summary": "This method failed its comparison with measurements on such contacts. Against published barriers of 12 compound contacts on Si and Ge, half of them sputtered nitrides and most with one reading, it was 0.30 eV off (root mean square). The difference between two contacts was 0.36 eV off, which is worse than the 0.26 eV of predicting none, and had the right sign in only 7 of 18 pairs that differ by 0.2 eV or more. Three of the nitrides, including the worst miss, had an amorphous layer at the interface, which the calculation lacks, but it fails without them too. SiGe and interface energies are unchecked. So these values are this method's, and aren't known to be a real contact's.", "properties": {}}, "known_limit": "In the comparison with measurements, six of the seven contacts on Ge whose electron barriers were calculated under 0.35 eV measure 0.49 to 0.60 eV. So a low calculated electron barrier on Ge, or a high one for holes, is probably not a real contact's. Where our DFT code holds a lanthanide's 4f shell in the core, it uses pslibrary's PAW files with an added f projector. That projector was set by agreement with VASP, so a repeat in VASP isn't wholly independent.", "notes": ["the 4f electrons of Lu are held in the core, as for a trivalent atom", "every interface is clean and at 0 K; the search lets the outer 3 to 4 Å of each crystal mix, which for a reactive metal can take up most or all of the contact, as that may be only 11 Å thick", "the search is short and can miss the lowest arrangement, and the barriers have no image lowering or band bending", "the k-mesh is shifted to leave out the zone's centre, so states at a band's very edge aren't sampled; a negative barrier means that the Fermi level lies in the band, and its size is rough", "VASP supplied the band edges' small steps from the k-mesh to the true extrema, and the spin–orbit shift"], "caution": "Some of these results are doubtful; see the notes after them.", "electron_barrier_eV": 0.33, "hole_barrier_eV": 0.32, "hse06_band_gap_eV": 0.65, "interface_energy_J_per_m2": 1.25, "interface_energy_with_no_reservoir_J_per_m2": 2.23, "values_are": "means over the cells", "cells_without_a_result": 0, "barrier_standard_error_eV": 0.07, "barrier_standard_error_is": "from the difference between a cell's two interfaces", "chemical_potentials_against_the_elements_eV": {"Ge": 0.0, "Lu": -1.19, "B": -0.59}, "cells": [{"contact_face": "(0001)", "contact_strains_percent": [1.4, -2.5], "area_angstrom2": 80.5, "formula": "B54Ge75Lu38", "electron_barrier_eV": 0.26, "hole_barrier_eV": 0.4, "interface_energy_J_per_m2": 1.28, "depth_of_the_deepest_atom_whose_bonding_differs_from_the_bulks_angstrom": 4.2, "k_mesh": [6, 2, 1], "largest_force_eV_per_angstrom": 0.074, "relaxation_settled": true, "thickest_mixed_layer_angstrom": 1.0, "contact_atoms": 92, "contact_atoms_over_3.6_angstrom_from_the_semiconductors": 72, "structure_from_the_learned_potential": {"lattice_angstrom": [[4.013, 4.013, 0.0], [-12.04, 8.027, 0.0], [3.108, 0.877, 35.514]], "species": ["B", "B", "B", "B", "B", "B", "B", "B", "B", "B", "B", "B", "B", "B", "B", "B", "B", "B", "Lu", "Lu", "Lu", "Lu", "Lu", "Lu", "Lu", "Lu", "Lu", "Ge", "Ge", "Ge", "Ge", "Ge", "Lu", "Ge", "Ge", "Ge", "Ge", "Ge", "Ge", "Ge", "Ge", "Ge", "Ge", "Ge", "Ge", "Ge", "Ge", "Ge", "Ge", "Ge", "Ge", "Ge", "Ge", "Ge", "Ge", "Ge", "Ge", "Ge", "Ge", "Ge", "Ge", "Ge", "Ge", "Ge", "Ge", "Ge", "Ge", "Ge", "Ge", "Ge", "Ge", "Ge", "Ge", "Ge", "Ge", "Ge", "Ge", "Ge", "Ge", "Ge", "Ge", "Ge", "Ge", "Ge", "Ge", "Ge", "Ge", "Ge", "Ge", "Ge", "Ge", "Ge", "Ge", "Ge", "Ge", "Ge", "Ge", "Ge", "Lu", "Ge", "Ge", "Ge", "Ge", "Ge", "Lu", "Lu", "Lu", "Lu", "Lu", "Lu", "Lu", "Lu", "Lu", "B", "B", "B", "B", "B", "B", "B", "B", "B", "B", "B", "B", "B", "B", "B", "B", "B", "B", "Lu", "Lu", "Lu", "Lu", "Lu", "Lu", "Lu", "Lu", "Lu", "B", "B", "B", "B", "B", "B", "B", "B", "B", "B", "B", "B", "B", "B", "B", "B", "B", "B", "Lu", "Lu", "Lu", "Lu", "Lu", "Lu", "Lu", "Lu", "Lu"], "cartesian_positions_angstrom": [[-1.95, 1.385, -14.081], [-6.07, 10.679, -14.08], [-5.597, 8.916, -14.081], [-1.105, 4.473, -14.084], [-2.422, 3.146, -14.082], [-6.914, 7.591, -14.085], [-6.435, 5.796, -14.078], [-1.585, 6.267, -14.078], [-8.695, 8.059, -14.066], [0.677, 4.006, -14.065], [-4.705, 5.343, -14.077], [-4.254, 3.609, -14.073], [-3.764, 8.454, -14.072], [-3.314, 6.72, -14.077], [-9.156, 9.813, -14.048], [1.137, 2.253, -14.047], [-0.214, 0.916, -14.042], [-7.807, 11.149, -14.041], [0.24, 5.839, -12.445], [-8.26, 6.232, -12.447], [-5.118, 7.138, -12.296], [-2.899, 4.933, -12.299], [2.45, 3.633, -12.236], [-10.47, 8.44, -12.243], [-7.393, 9.347, -12.194], [-0.624, 2.722, -12.194], [-2.0, 8.044, -11.983], [-1.151, 5.671, -10.118], [-6.868, 6.406, -10.125], [2.015, 2.014, -10.04], [-2.446, 1.802, -9.99], [-5.561, 10.246, -9.985], [-4.006, 6.026, -9.146], [-1.99, 8.029, -8.836], [-1.93, 3.812, -8.632], [-6.081, 8.244, -8.62], [-10.028, 8.132, -8.53], [2.016, 3.922, -8.528], [-3.976, 8.07, -7.154], [-4.035, 3.971, -7.155], [0.012, 3.9, -7.103], [-8.031, 8.148, -7.102], [4.019, 4.017, -7.121], [-0.0, 1.96, -5.654], [-8.02, 6.078, -5.719], [-8.025, 10.087, -5.652], [-0.004, 5.965, -5.717], [-4.012, 6.02, -5.702], [-6.02, 10.033, -4.257], [-2.007, 6.02, -4.257], [-6.02, 6.02, -4.257], [2.007, 2.007, -4.257], [-2.007, 2.007, -4.257], [-10.033, 8.027, -2.838], [-2.007, 8.027, -2.838], [-6.02, 8.027, -2.838], [2.007, 4.013, -2.838], [-2.007, 4.013, -2.838], [-4.013, 8.027, -1.419], [0.0, 4.013, -1.419], [-4.013, 4.013, -1.419], [-8.027, 8.027, -1.419], [4.013, 4.013, -1.419], [-8.027, 6.02, 0.0], [0.0, 6.02, 0.0], [-4.013, 6.02, 0.0], [-8.027, 10.033, 0.0], [0.0, 2.007, 0.0], [-2.007, 6.02, 1.419], [2.007, 2.007, 1.419], [-2.007, 2.007, 1.419], [-6.02, 6.02, 1.419], [-6.02, 10.033, 1.419], [-2.007, 8.027, 2.838], [2.007, 4.013, 2.838], [-2.007, 4.013, 2.838], [-6.02, 8.027, 2.838], [-10.033, 8.027, 2.838], [0.0, 4.013, 4.257], [-8.027, 8.027, 4.257], [4.013, 4.013, 4.257], [-4.013, 4.013, 4.257], [-4.013, 8.027, 4.257], [0.06, 6.025, 5.717], [-8.083, 10.032, 5.652], [0.046, 2.008, 5.655], [-4.014, 6.019, 5.702], [-8.086, 6.013, 5.72], [-10.039, 10.03, 7.123], [-1.893, 2.001, 7.106], [-6.144, 10.039, 7.1], [-1.965, 6.047, 7.148], [-6.063, 5.986, 7.152], [2.098, 4.01, 8.529], [-10.142, 8.022, 8.53], [-6.243, 8.088, 8.62], [-1.814, 3.947, 8.634], [-2.015, 8.017, 8.827], [-4.019, 6.019, 9.144], [0.201, 4.462, 9.985], [-8.249, 7.566, 9.987], [4.003, 4.003, 10.042], [-3.698, 3.168, 10.107], [-4.406, 8.873, 10.124], [-2.019, 8.026, 11.988], [-7.336, 9.402, 12.193], [-0.708, 2.635, 12.197], [-10.44, 8.463, 12.244], [2.394, 3.573, 12.242], [-2.922, 4.907, 12.298], [-5.127, 7.128, 12.305], [0.186, 5.783, 12.445], [-8.235, 6.254, 12.449], [-9.137, 9.813, 14.036], [1.094, 2.221, 14.038], [-0.242, 0.87, 14.042], [-7.802, 11.162, 14.044], [-1.602, 6.262, 14.066], [-6.446, 5.771, 14.07], [-4.713, 5.32, 14.073], [-3.335, 6.712, 14.073], [-6.051, 10.701, 14.06], [-1.996, 1.331, 14.06], [-4.262, 3.592, 14.071], [-3.787, 8.44, 14.074], [-2.462, 3.112, 14.076], [-5.585, 8.921, 14.082], [-6.908, 7.606, 14.079], [-1.138, 4.428, 14.076], [0.624, 3.956, 14.075], [-8.668, 8.078, 14.075], [-10.487, 8.476, 15.906], [-7.366, 9.375, 15.92], [-0.681, 2.663, 15.919], [2.443, 3.562, 15.906], [-2.912, 4.903, 15.916], [0.209, 5.79, 15.923], [-5.138, 7.133, 15.924], [-2.019, 8.025, 15.929], [-8.257, 6.247, 15.926], [-6.037, 10.696, 17.756], [-6.93, 7.573, 17.758], [-0.235, 0.88, 17.754], [-9.157, 9.801, 17.755], [-2.468, 3.108, 17.753], [0.656, 4.001, 17.752], [-4.7, 5.339, 17.756], [-1.578, 6.23, 17.753], [-3.808, 8.462, 17.757], [-8.698, 8.034, 17.757], [-5.578, 8.923, 17.759], [1.117, 2.233, 17.755], [-7.802, 11.155, 17.756], [-1.116, 4.46, 17.753], [-2.007, 1.338, 17.752], [-3.348, 6.692, 17.757], [-4.238, 3.568, 17.753], [-6.47, 5.8, 17.758], [-10.485, 8.475, 19.608], [-7.373, 9.364, 19.609], [-0.674, 2.678, 19.588], [2.454, 3.57, 19.596], [-2.909, 4.903, 19.586], [0.212, 5.798, 19.591], [-5.144, 7.13, 19.589], [-2.017, 8.022, 19.598], [-8.272, 6.241, 19.595]]}, "structure_relaxed_in_r2scan": {"lattice_angstrom": [[4.013, 4.013, 0.0], [-12.04, 8.027, 0.0], [3.101, 0.878, 35.585]], "species": ["B", "B", "B", "B", "B", "B", "B", "B", "B", "B", "B", "B", "B", "B", "B", "B", "B", "B", "Lu", "Lu", "Lu", "Lu", "Lu", "Lu", "Lu", "Lu", "Lu", "Ge", "Ge", "Ge", "Ge", "Ge", "Lu", "Ge", "Ge", "Ge", "Ge", "Ge", "Ge", "Ge", "Ge", "Ge", "Ge", "Ge", "Ge", "Ge", "Ge", "Ge", "Ge", "Ge", "Ge", "Ge", "Ge", "Ge", "Ge", "Ge", "Ge", "Ge", "Ge", "Ge", "Ge", "Ge", "Ge", "Ge", "Ge", "Ge", "Ge", "Ge", "Ge", "Ge", "Ge", "Ge", "Ge", "Ge", "Ge", "Ge", "Ge", "Ge", "Ge", "Ge", "Ge", "Ge", "Ge", "Ge", "Ge", "Ge", "Ge", "Ge", "Ge", "Ge", "Ge", "Ge", "Ge", "Ge", "Ge", "Ge", "Ge", "Ge", "Lu", "Ge", "Ge", "Ge", "Ge", "Ge", "Lu", "Lu", "Lu", "Lu", "Lu", "Lu", "Lu", "Lu", "Lu", "B", "B", "B", "B", "B", "B", "B", "B", "B", "B", "B", "B", "B", "B", "B", "B", "B", "B", "Lu", "Lu", "Lu", "Lu", "Lu", "Lu", "Lu", "Lu", "Lu", "B", "B", "B", "B", "B", "B", "B", "B", "B", "B", "B", "B", "B", "B", "B", "B", "B", "B", "Lu", "Lu", "Lu", "Lu", "Lu", "Lu", "Lu", "Lu", "Lu"], "cartesian_positions_angstrom": [[-1.96, 1.372, -14.09], [-6.059, 10.694, -14.092], [-5.589, 8.923, -14.071], [-1.104, 4.469, -14.077], [-2.431, 3.138, -14.067], [-6.915, 7.597, -14.081], [-6.436, 5.802, -14.082], [-1.585, 6.262, -14.084], [-8.692, 8.064, -14.076], [0.675, 4.003, -14.072], [-4.696, 5.346, -14.06], [-4.241, 3.61, -14.074], [-3.781, 8.453, -14.075], [-3.324, 6.716, -14.06], [-9.154, 9.815, -14.056], [1.134, 2.249, -14.057], [-0.219, 0.908, -14.05], [-7.801, 11.16, -14.051], [0.233, 5.824, -12.438], [-8.259, 6.24, -12.442], [-5.15, 7.135, -12.28], [-2.867, 4.929, -12.277], [2.45, 3.606, -12.263], [-10.467, 8.458, -12.265], [-7.39, 9.368, -12.222], [-0.63, 2.697, -12.222], [-2.005, 8.043, -12.111], [-1.114, 5.778, -10.044], [-6.912, 6.302, -10.054], [2.006, 2.018, -10.005], [-2.512, 1.864, -9.935], [-5.51, 10.189, -9.939], [-4.019, 6.02, -9.102], [-2.007, 8.031, -8.894], [-1.957, 3.887, -8.583], [-6.072, 8.171, -8.582], [-10.03, 8.115, -8.516], [2.004, 3.938, -8.51], [-3.956, 8.065, -7.112], [-4.071, 3.979, -7.108], [0.006, 3.921, -7.087], [-8.035, 8.129, -7.087], [4.015, 4.017, -7.107], [-0.003, 1.968, -5.647], [-8.02, 6.081, -5.702], [-8.023, 10.08, -5.646], [-0.006, 5.965, -5.7], [-4.013, 6.022, -5.677], [-6.02, 10.033, -4.257], [-2.007, 6.02, -4.257], [-6.02, 6.02, -4.257], [2.007, 2.007, -4.257], [-2.007, 2.007, -4.257], [-10.033, 8.027, -2.838], [-2.007, 8.027, -2.838], [-6.02, 8.027, -2.838], [2.007, 4.013, -2.838], [-2.007, 4.013, -2.838], [-4.013, 8.027, -1.419], [0.0, 4.013, -1.419], [-4.013, 4.013, -1.419], [-8.027, 8.027, -1.419], [4.013, 4.013, -1.419], [-8.027, 6.02, 0.0], [0.0, 6.02, 0.0], [-4.013, 6.02, 0.0], [-8.027, 10.033, 0.0], [0.0, 2.007, 0.0], [-2.007, 6.02, 1.419], [2.007, 2.007, 1.419], [-2.007, 2.007, 1.419], [-6.02, 6.02, 1.419], [-6.02, 10.033, 1.419], [-2.007, 8.027, 2.838], [2.007, 4.013, 2.838], [-2.007, 4.013, 2.838], [-6.02, 8.027, 2.838], [-10.033, 8.027, 2.838], [0.0, 4.013, 4.257], [-8.027, 8.027, 4.257], [4.013, 4.013, 4.257], [-4.013, 4.013, 4.257], [-4.013, 8.027, 4.257], [0.062, 6.025, 5.695], [-8.072, 10.03, 5.642], [0.041, 2.01, 5.646], [-4.008, 6.019, 5.675], [-8.081, 6.013, 5.701], [-10.034, 10.029, 7.104], [-1.911, 2.002, 7.086], [-6.119, 10.044, 7.077], [-1.961, 6.067, 7.102], [-6.05, 5.958, 7.107], [2.087, 4.014, 8.504], [-10.118, 8.019, 8.51], [-6.17, 8.082, 8.566], [-1.881, 3.964, 8.585], [-2.009, 7.996, 8.879], [-4.021, 6.021, 9.092], [0.148, 4.51, 9.928], [-8.174, 7.5, 9.928], [4.008, 4.005, 9.999], [-3.802, 3.121, 10.021], [-4.332, 8.914, 10.06], [-2.025, 8.025, 12.102], [-7.365, 9.389, 12.208], [-0.686, 2.639, 12.211], [-10.472, 8.464, 12.26], [2.412, 3.583, 12.253], [-2.932, 4.875, 12.265], [-5.135, 7.165, 12.275], [0.188, 5.785, 12.423], [-8.255, 6.248, 12.435], [-9.155, 9.813, 14.041], [1.1, 2.231, 14.041], [-0.247, 0.877, 14.043], [-7.814, 11.16, 14.046], [-1.611, 6.247, 14.057], [-6.452, 5.788, 14.064], [-4.718, 5.332, 14.052], [-3.347, 6.703, 14.05], [-6.063, 10.701, 14.062], [-1.999, 1.34, 14.062], [-4.262, 3.592, 14.068], [-3.8, 8.442, 14.079], [-2.463, 3.113, 14.066], [-5.596, 8.925, 14.073], [-6.924, 7.598, 14.06], [-1.139, 4.439, 14.057], [0.632, 3.971, 14.08], [-8.69, 8.071, 14.078], [-10.491, 8.476, 15.936], [-7.373, 9.372, 15.944], [-0.689, 2.664, 15.936], [2.436, 3.565, 15.935], [-2.916, 4.904, 15.938], [0.198, 5.792, 15.943], [-5.147, 7.134, 15.939], [-2.018, 8.025, 15.938], [-8.266, 6.244, 15.948], [-6.05, 10.694, 17.787], [-6.94, 7.569, 17.78], [-0.249, 0.878, 17.788], [-9.167, 9.801, 17.789], [-2.481, 3.109, 17.784], [0.641, 3.999, 17.796], [-4.71, 5.336, 17.785], [-1.59, 6.23, 17.79], [-3.821, 8.457, 17.789], [-8.7, 8.039, 17.791], [-5.58, 8.926, 17.788], [1.111, 2.242, 17.782], [-7.807, 11.161, 17.79], [-1.122, 4.467, 17.784], [-2.011, 1.347, 17.789], [-3.353, 6.699, 17.787], [-4.241, 3.576, 17.789], [-6.472, 5.806, 17.794], [-10.491, 8.475, 19.64], [-7.376, 9.363, 19.639], [-0.684, 2.676, 19.629], [2.443, 3.571, 19.635], [-2.914, 4.908, 19.635], [0.207, 5.794, 19.636], [-5.152, 7.124, 19.633], [-2.022, 8.026, 19.636], [-8.277, 6.238, 19.636]]}}, {"contact_face": "(0001)", "contact_strains_percent": [5.3, 1.4], "area_angstrom2": 48.3, "formula": "B40Ge46Lu27", "electron_barrier_eV": 0.2, "hole_barrier_eV": 0.45, "interface_energy_J_per_m2": 1.1, "rough_electron_barriers_at_the_semiconductors_upper_and_lower_faces_from_the_field_in_its_middle_eV": [0.34, 0.06], "depth_of_the_deepest_atom_whose_bonding_differs_from_the_bulks_angstrom": 4.2, "k_mesh": [6, 4, 1], "largest_force_eV_per_angstrom": 0.089, "relaxation_settled": true, "thickest_mixed_layer_angstrom": 1.0, "contact_atoms": 67, "contact_atoms_over_3.6_angstrom_from_the_semiconductors": 55, "structure_from_the_learned_potential": {"lattice_angstrom": [[4.013, 4.013, 0.0], [-8.027, 4.013, 0.0], [-3.83, 2.317, 39.494]], "species": ["B", "B", "B", "B", "B", "B", "B", "B", "B", "B", "Lu", "Lu", "Lu", "Lu", "Lu", "Ge", "Ge", "Ge", "Lu", "Ge", "Ge", "Ge", "Ge", "Ge", "Ge", "Ge", "Ge", "Ge", "Ge", "Ge", "Ge", "Ge", "Ge", "Ge", "Ge", "Ge", "Ge", "Ge", "Ge", "Ge", "Ge", "Ge", "Ge", "Ge", "Ge", "Ge", "Ge", "Ge", "Ge", "Ge", "Ge", "Ge", "Ge", "Ge", "Ge", "Ge", "Ge", "Ge", "Lu", "Ge", "Ge", "Ge", "Ge", "Lu", "Lu", "Lu", "Lu", "Lu", "B", "B", "B", "B", "B", "B", "B", "B", "B", "B", "Lu", "Lu", "Lu", "Lu", "Lu", "B", "B", "B", "B", "B", "B", "B", "B", "B", "B", "Lu", "Lu", "Lu", "Lu", "Lu", "B", "B", "B", "B", "B", "B", "B", "B", "B", "B", "Lu", "Lu", "Lu", "Lu", "Lu"], "cartesian_positions_angstrom": [[-2.164, 7.095, -14.129], [-4.905, 4.362, -14.129], [-5.441, 6.313, -14.12], [-1.641, 5.185, -14.108], [-4.136, 7.621, -14.103], [-2.972, 3.846, -14.097], [-2.472, 1.978, -14.076], [-0.607, 1.463, -14.075], [0.742, 2.787, -14.075], [0.236, 4.691, -14.061], [-3.537, 5.742, -12.536], [-6.738, 4.932, -12.385], [-4.372, 2.552, -12.323], [-1.123, 3.333, -12.324], [2.094, 4.111, -12.181], [-5.047, 5.859, -10.247], [-2.572, 2.061, -10.127], [-2.324, 5.961, -10.03], [0.165, 2.051, -9.22], [2.123, 4.003, -8.753], [-5.88, 3.952, -8.68], [-2.064, 4.0, -8.582], [-7.948, 4.044, -7.14], [0.054, 4.054, -7.152], [-3.998, 3.976, -7.094], [-4.016, 6.022, -5.714], [0.007, 2.038, -5.689], [0.003, 6.014, -5.672], [-2.007, 2.007, -4.257], [-2.007, 6.02, -4.257], [-6.02, 6.02, -4.257], [-2.007, 4.013, -2.838], [-6.02, 4.013, -2.838], [2.007, 4.013, -2.838], [0.0, 0.0, -1.419], [0.0, 4.013, -1.419], [-4.013, 4.013, -1.419], [0.0, 2.007, 0.0], [0.0, 6.02, 0.0], [-4.013, 6.02, 0.0], [-2.007, 6.02, 1.419], [2.007, 2.007, 1.419], [-2.007, 2.007, 1.419], [-6.02, 4.013, 2.838], [2.007, 4.013, 2.838], [-2.007, 4.013, 2.838], [0.0, 4.013, 4.257], [-4.013, 4.013, 4.257], [-8.027, 4.013, 4.257], [-0.004, 6.038, 5.722], [-4.0, 6.008, 5.668], [0.066, 2.003, 5.687], [-2.066, 5.944, 7.149], [-1.942, 2.172, 7.115], [2.063, 2.026, 7.148], [1.589, 4.175, 8.349], [-6.027, 3.941, 8.533], [-2.198, 4.058, 8.783], [0.071, 2.279, 9.622], [-4.248, 3.523, 10.17], [-0.675, 4.923, 10.588], [-7.146, 3.718, 10.682], [2.329, 4.146, 10.676], [-5.004, 5.674, 12.515], [-2.51, 3.228, 12.599], [-1.721, 6.466, 12.761], [0.644, 3.998, 12.864], [-0.175, 0.862, 12.89], [-3.114, 5.101, 14.422], [-4.404, 3.812, 14.437], [0.128, 5.916, 14.47], [-3.628, 6.972, 14.464], [-6.274, 4.316, 14.478], [1.292, 2.146, 14.481], [-1.234, 4.578, 14.494], [2.549, 3.429, 14.501], [-2.048, 1.43, 14.51], [-0.774, 2.724, 14.511], [-2.565, 3.248, 16.315], [0.654, 4.042, 16.322], [-4.951, 5.642, 16.312], [-1.752, 6.453, 16.308], [-0.143, 0.831, 16.32], [-2.007, 1.379, 18.121], [1.206, 2.18, 18.12], [-4.417, 3.786, 18.122], [-1.206, 4.591, 18.122], [-3.609, 6.997, 18.121], [-0.695, 2.692, 18.122], [2.519, 3.494, 18.122], [-3.098, 5.102, 18.123], [0.108, 5.902, 18.122], [-6.309, 4.296, 18.123], [-2.555, 3.24, 19.94], [0.656, 4.042, 19.939], [-4.961, 5.648, 19.941], [-1.752, 6.451, 19.939], [-0.146, 0.832, 19.939], [-2.006, 1.379, 21.753], [1.208, 2.18, 21.754], [-4.418, 3.787, 21.754], [-1.207, 4.592, 21.754], [-3.611, 6.996, 21.754], [-0.694, 2.691, 21.753], [2.52, 3.493, 21.755], [-3.1, 5.102, 21.755], [0.106, 5.904, 21.755], [-6.308, 4.297, 21.755], [-2.563, 3.243, 23.561], [0.656, 4.042, 23.548], [-4.955, 5.647, 23.573], [-1.758, 6.456, 23.576], [-0.139, 0.83, 23.558]]}, "structure_relaxed_in_r2scan": {"lattice_angstrom": [[4.013, 4.013, 0.0], [-8.027, 4.013, 0.0], [-3.817, 2.359, 39.539]], "species": ["B", "B", "B", "B", "B", "B", "B", "B", "B", "B", "Lu", "Lu", "Lu", "Lu", "Lu", "Ge", "Ge", "Ge", "Lu", "Ge", "Ge", "Ge", "Ge", "Ge", "Ge", "Ge", "Ge", "Ge", "Ge", "Ge", "Ge", "Ge", "Ge", "Ge", "Ge", "Ge", "Ge", "Ge", "Ge", "Ge", "Ge", "Ge", "Ge", "Ge", "Ge", "Ge", "Ge", "Ge", "Ge", "Ge", "Ge", "Ge", "Ge", "Ge", "Ge", "Ge", "Ge", "Ge", "Lu", "Ge", "Ge", "Ge", "Ge", "Lu", "Lu", "Lu", "Lu", "Lu", "B", "B", "B", "B", "B", "B", "B", "B", "B", "B", "Lu", "Lu", "Lu", "Lu", "Lu", "B", "B", "B", "B", "B", "B", "B", "B", "B", "B", "Lu", "Lu", "Lu", "Lu", "Lu", "B", "B", "B", "B", "B", "B", "B", "B", "B", "B", "Lu", "Lu", "Lu", "Lu", "Lu"], "cartesian_positions_angstrom": [[-2.213, 7.052, -14.103], [-4.935, 4.327, -14.087], [-5.466, 6.27, -14.087], [-1.671, 5.138, -14.079], [-4.143, 7.584, -14.067], [-2.994, 3.794, -14.062], [-2.49, 1.938, -14.057], [-0.623, 1.424, -14.049], [0.721, 2.75, -14.05], [0.214, 4.639, -14.037], [-3.57, 5.689, -12.482], [-6.75, 4.885, -12.321], [-4.397, 2.493, -12.308], [-1.149, 3.298, -12.291], [2.06, 4.082, -12.194], [-5.045, 5.972, -10.163], [-2.654, 2.012, -10.062], [-2.382, 6.079, -10.004], [0.142, 2.1, -9.232], [2.11, 4.046, -8.682], [-5.898, 4.03, -8.622], [-2.034, 4.04, -8.632], [-7.957, 4.059, -7.088], [0.034, 4.044, -7.101], [-3.962, 3.997, -7.119], [-4.012, 6.012, -5.702], [0.005, 2.042, -5.656], [0.006, 6.039, -5.674], [-2.007, 2.007, -4.257], [-2.007, 6.02, -4.257], [-6.02, 6.02, -4.257], [-2.007, 4.013, -2.838], [-6.02, 4.013, -2.838], [2.007, 4.013, -2.838], [0.0, 0.0, -1.419], [0.0, 4.013, -1.419], [-4.013, 4.013, -1.419], [0.0, 2.007, 0.0], [0.0, 6.02, 0.0], [-4.013, 6.02, 0.0], [-2.007, 6.02, 1.419], [2.007, 2.007, 1.419], [-2.007, 2.007, 1.419], [-6.02, 4.013, 2.838], [2.007, 4.013, 2.838], [-2.007, 4.013, 2.838], [0.0, 4.013, 4.257], [-4.013, 4.013, 4.257], [-8.027, 4.013, 4.257], [0.007, 6.035, 5.707], [-3.958, 6.005, 5.648], [0.083, 2.007, 5.667], [-2.032, 5.965, 7.148], [-1.928, 2.149, 7.081], [2.104, 2.041, 7.099], [1.556, 4.148, 8.29], [-6.01, 3.975, 8.51], [-2.206, 4.061, 8.763], [0.054, 2.241, 9.584], [-4.263, 3.513, 10.18], [-0.691, 4.924, 10.559], [-7.169, 3.695, 10.633], [2.248, 4.169, 10.632], [-5.007, 5.66, 12.515], [-2.528, 3.225, 12.586], [-1.762, 6.459, 12.72], [0.626, 4.011, 12.833], [-0.187, 0.87, 12.82], [-3.128, 5.094, 14.389], [-4.43, 3.794, 14.419], [0.093, 5.924, 14.446], [-3.643, 6.986, 14.435], [-6.29, 4.306, 14.445], [1.272, 2.144, 14.44], [-1.259, 4.582, 14.471], [2.541, 3.451, 14.474], [-2.064, 1.418, 14.466], [-0.786, 2.726, 14.464], [-2.58, 3.247, 16.311], [0.636, 4.039, 16.314], [-4.969, 5.643, 16.307], [-1.766, 6.452, 16.302], [-0.156, 0.834, 16.316], [-2.024, 1.376, 18.124], [1.192, 2.179, 18.123], [-4.43, 3.788, 18.125], [-1.224, 4.592, 18.126], [-3.621, 6.996, 18.127], [-0.71, 2.692, 18.123], [2.504, 3.498, 18.124], [-3.109, 5.105, 18.126], [0.096, 5.903, 18.129], [-6.32, 4.299, 18.127], [-2.567, 3.237, 19.96], [0.643, 4.042, 19.958], [-4.972, 5.649, 19.959], [-1.763, 6.452, 19.959], [-0.157, 0.832, 19.957], [-2.018, 1.377, 21.796], [1.196, 2.177, 21.8], [-4.431, 3.789, 21.795], [-1.22, 4.59, 21.79], [-3.623, 6.997, 21.793], [-0.704, 2.692, 21.796], [2.512, 3.495, 21.794], [-3.11, 5.103, 21.798], [0.096, 5.904, 21.796], [-6.318, 4.301, 21.792], [-2.575, 3.242, 23.606], [0.647, 4.038, 23.596], [-4.963, 5.648, 23.617], [-1.763, 6.453, 23.613], [-0.154, 0.83, 23.608]]}}, {"contact_face": "(11-20)", "contact_strains_percent": [2.2, 1.4], "area_angstrom2": 64.4, "formula": "B47Ge55Lu26", "electron_barrier_eV": 0.45, "hole_barrier_eV": 0.2, "interface_energy_J_per_m2": 1.45, "rough_electron_barriers_at_the_semiconductors_upper_and_lower_faces_from_the_field_in_its_middle_eV": [0.7, 0.21], "depth_of_the_deepest_atom_whose_bonding_differs_from_the_bulks_angstrom": 4.6, "k_mesh": [6, 2, 1], "largest_force_eV_per_angstrom": 0.077, "relaxation_settled": true, "thickest_mixed_layer_angstrom": 1.3, "contact_atoms": 73, "contact_atoms_over_3.6_angstrom_from_the_semiconductors": 44, "structure_from_the_learned_potential": {"lattice_angstrom": [[4.013, 4.013, 0.0], [-8.027, 8.027, 0.0], [-0.459, -0.738, 32.684]], "species": ["B", "Lu", "Lu", "Lu", "B", "B", "B", "B", "B", "Lu", "B", "B", "Lu", "Lu", "B", "B", "B", "B", "B", "B", "B", "B", "B", "B", "Lu", "Lu", "Lu", "Ge", "Ge", "Lu", "Ge", "Ge", "Ge", "Ge", "Ge", "Ge", "Ge", "Ge", "Ge", "Ge", "Ge", "Ge", "Ge", "Ge", "Ge", "Ge", "Ge", "Ge", "Ge", "Ge", "Ge", "Ge", "Ge", "Ge", "Ge", "Ge", "Ge", "Ge", "Ge", "Ge", "Ge", "Ge", "Ge", "Ge", "Ge", "Ge", "Ge", "Ge", "Ge", "Ge", "Ge", "Ge", "Ge", "Ge", "Ge", "Ge", "Ge", "Ge", "Ge", "Ge", "Ge", "Lu", "Ge", "Ge", "Lu", "Lu", "Lu", "B", "B", "B", "B", "B", "B", "B", "Lu", "B", "B", "B", "Lu", "Lu", "B", "B", "B", "B", "B", "B", "B", "Lu", "Lu", "Lu", "Lu", "Lu", "Lu", "B", "B", "B", "B", "B", "B", "Lu", "Lu", "Lu", "B", "B", "B", "B", "B", "B"], "cartesian_positions_angstrom": [[0.393, 2.318, -13.847], [-2.264, 2.318, -13.818], [-4.96, 5.002, -13.812], [-7.639, 7.676, -13.796], [-0.923, 6.333, -13.842], [-2.26, 4.998, -13.828], [-4.971, 7.663, -13.819], [1.74, 3.664, -13.821], [-3.626, 9.015, -13.813], [-5.642, 9.681, -12.239], [-0.247, 6.997, -12.237], [-2.903, 4.321, -12.217], [-0.212, 4.294, -12.202], [-2.971, 7.031, -12.18], [-2.978, 9.683, -12.163], [2.393, 4.33, -12.167], [-5.675, 6.987, -12.171], [-0.292, 1.653, -12.17], [-0.954, 6.297, -10.839], [-2.14, 5.022, -10.788], [0.493, 2.257, -10.75], [-3.81, 9.015, -10.707], [-5.013, 7.739, -10.71], [1.668, 3.526, -10.652], [-4.842, 4.971, -10.631], [-2.263, 2.396, -10.55], [-3.722, 11.724, -10.483], [-2.923, 8.997, -8.815], [-1.393, 6.898, -8.842], [2.134, 1.714, -8.82], [-5.392, 6.951, -8.758], [1.929, 4.51, -8.634], [-2.037, 4.55, -8.574], [-3.926, 12.04, -7.403], [-0.008, 3.97, -7.216], [-3.909, 3.914, -7.118], [-4.114, 8.033, -6.926], [-0.012, 1.94, -5.768], [0.051, 5.934, -5.674], [-4.006, 5.928, -5.658], [-4.062, 10.165, -5.695], [-2.007, 10.033, -4.257], [2.007, 2.007, -4.257], [2.007, 6.02, -4.257], [-2.007, 6.02, -4.257], [-6.02, 8.027, -2.838], [2.007, 4.013, -2.838], [-2.007, 4.013, -2.838], [-2.007, 8.027, -2.838], [0.0, 8.027, -1.419], [-4.013, 8.027, -1.419], [4.013, 4.013, -1.419], [0.0, 4.013, -1.419], [-4.013, 6.02, 0.0], [-4.013, 10.033, 0.0], [0.0, 2.007, 0.0], [0.0, 6.02, 0.0], [2.007, 6.02, 1.419], [-2.007, 6.02, 1.419], [-2.007, 10.033, 1.419], [2.007, 2.007, 1.419], [-2.007, 4.013, 2.838], [-2.007, 8.027, 2.838], [-6.02, 8.027, 2.838], [2.007, 4.013, 2.838], [4.013, 4.013, 4.257], [0.0, 4.013, 4.257], [0.0, 8.027, 4.257], [-4.013, 8.027, 4.257], [-0.028, 1.981, 5.836], [0.079, 6.031, 5.658], [-3.977, 6.014, 5.611], [-4.17, 10.033, 5.724], [-2.015, 9.582, 6.816], [-1.957, 6.646, 6.894], [-6.089, 9.763, 7.402], [1.906, 5.966, 7.381], [-5.28, 7.013, 8.756], [1.346, 3.831, 8.774], [-2.891, 3.872, 8.856], [-0.976, 5.488, 8.917], [-1.601, 8.252, 9.243], [-3.716, 10.668, 9.58], [-0.709, 0.87, 10.532], [-5.933, 8.972, 10.597], [-3.417, 6.213, 10.828], [-0.754, 3.579, 10.821], [-3.496, 3.524, 10.945], [1.792, 3.538, 10.929], [-0.765, 6.328, 10.967], [-6.043, 6.18, 11.014], [-3.298, 8.984, 11.031], [-2.752, 4.241, 12.442], [1.244, 2.891, 12.425], [1.262, 5.582, 12.44], [-1.412, 5.559, 12.447], [-5.378, 6.96, 12.458], [-4.072, 8.297, 12.464], [-4.06, 10.952, 12.472], [-1.397, 8.265, 12.501], [-0.018, 1.623, 12.565], [-0.71, 0.921, 14.07], [-3.402, 3.579, 14.074], [-6.072, 6.284, 14.088], [-0.736, 6.248, 14.078], [-3.406, 8.949, 14.094], [1.959, 3.593, 14.071], [-6.069, 8.945, 14.047], [-3.405, 6.267, 14.071], [-0.738, 3.592, 14.069], [-1.399, 8.275, 15.673], [-4.071, 10.952, 15.675], [1.28, 5.595, 15.664], [-2.74, 4.25, 15.667], [-5.412, 6.934, 15.676], [-0.055, 1.581, 15.673], [-1.395, 5.596, 15.666], [-4.07, 8.28, 15.679], [1.287, 2.922, 15.662], [-3.405, 6.266, 17.274], [-6.082, 8.943, 17.262], [-0.727, 3.593, 17.261], [-0.727, 6.262, 17.26], [-3.414, 8.939, 17.278], [1.949, 3.586, 17.267], [-3.4, 3.59, 17.264], [-6.082, 6.268, 17.277], [-0.722, 0.916, 17.266]]}, "structure_relaxed_in_r2scan": {"lattice_angstrom": [[4.013, 4.013, 0.0], [-8.027, 8.027, 0.0], [-0.493, -0.753, 32.678]], "species": ["B", "Lu", "Lu", "Lu", "B", "B", "B", "B", "B", "Lu", "B", "B", "Lu", "Lu", "B", "B", "B", "B", "B", "B", "B", "B", "B", "B", "Lu", "Lu", "Lu", "Ge", "Ge", "Lu", "Ge", "Ge", "Ge", "Ge", "Ge", "Ge", "Ge", "Ge", "Ge", "Ge", "Ge", "Ge", "Ge", "Ge", "Ge", "Ge", "Ge", "Ge", "Ge", "Ge", "Ge", "Ge", "Ge", "Ge", "Ge", "Ge", "Ge", "Ge", "Ge", "Ge", "Ge", "Ge", "Ge", "Ge", "Ge", "Ge", "Ge", "Ge", "Ge", "Ge", "Ge", "Ge", "Ge", "Ge", "Ge", "Ge", "Ge", "Ge", "Ge", "Ge", "Ge", "Lu", "Ge", "Ge", "Lu", "Lu", "Lu", "B", "B", "B", "B", "B", "B", "B", "Lu", "B", "B", "B", "Lu", "Lu", "B", "B", "B", "B", "B", "B", "B", "Lu", "Lu", "Lu", "Lu", "Lu", "Lu", "B", "B", "B", "B", "B", "B", "Lu", "Lu", "Lu", "B", "B", "B", "B", "B", "B"], "cartesian_positions_angstrom": [[0.411, 2.33, -13.817], [-2.229, 2.329, -13.79], [-4.926, 5.019, -13.764], [-7.604, 7.693, -13.77], [-0.887, 6.355, -13.806], [-2.235, 5.016, -13.796], [-4.94, 7.674, -13.786], [1.776, 3.678, -13.798], [-3.586, 9.035, -13.776], [-5.601, 9.692, -12.215], [-0.206, 7.019, -12.206], [-2.875, 4.336, -12.194], [-0.188, 4.323, -12.197], [-2.937, 7.048, -12.143], [-2.93, 9.692, -12.147], [2.43, 4.353, -12.162], [-5.636, 6.999, -12.152], [-0.259, 1.676, -12.187], [-0.904, 6.312, -10.791], [-2.096, 5.027, -10.747], [0.526, 2.278, -10.735], [-3.797, 9.053, -10.695], [-4.992, 7.784, -10.689], [1.72, 3.567, -10.659], [-4.792, 4.995, -10.595], [-2.211, 2.413, -10.513], [-3.667, 11.723, -10.443], [-2.88, 8.989, -8.79], [-1.322, 6.937, -8.788], [2.121, 1.746, -8.799], [-5.308, 6.959, -8.735], [1.927, 4.536, -8.606], [-2.03, 4.64, -8.557], [-3.971, 12.049, -7.39], [-0.004, 3.936, -7.238], [-3.843, 3.915, -7.096], [-4.09, 8.049, -6.915], [-0.019, 1.937, -5.753], [0.05, 5.904, -5.675], [-4.007, 5.922, -5.656], [-4.07, 10.182, -5.683], [-2.007, 10.033, -4.257], [2.007, 2.007, -4.257], [2.007, 6.02, -4.257], [-2.007, 6.02, -4.257], [-6.02, 8.027, -2.838], [2.007, 4.013, -2.838], [-2.007, 4.013, -2.838], [-2.007, 8.027, -2.838], [0.0, 8.027, -1.419], [-4.013, 8.027, -1.419], [4.013, 4.013, -1.419], [0.0, 4.013, -1.419], [-4.013, 6.02, 0.0], [-4.013, 10.033, 0.0], [0.0, 2.007, 0.0], [0.0, 6.02, 0.0], [2.007, 6.02, 1.419], [-2.007, 6.02, 1.419], [-2.007, 10.033, 1.419], [2.007, 2.007, 1.419], [-2.007, 4.013, 2.838], [-2.007, 8.027, 2.838], [-6.02, 8.027, 2.838], [2.007, 4.013, 2.838], [4.013, 4.013, 4.257], [0.0, 4.013, 4.257], [0.0, 8.027, 4.257], [-4.013, 8.027, 4.257], [-0.031, 1.97, 5.813], [0.07, 6.036, 5.666], [-3.962, 6.014, 5.613], [-4.168, 10.031, 5.721], [-2.006, 9.565, 6.786], [-1.964, 6.674, 6.897], [-6.094, 9.779, 7.374], [1.923, 5.965, 7.372], [-5.195, 6.99, 8.722], [1.332, 3.837, 8.766], [-2.949, 3.864, 8.862], [-0.955, 5.531, 8.927], [-1.653, 8.264, 9.247], [-3.737, 10.641, 9.522], [-0.682, 0.872, 10.508], [-5.928, 8.942, 10.607], [-3.4, 6.203, 10.812], [-0.762, 3.588, 10.791], [-3.493, 3.534, 10.972], [1.813, 3.521, 10.914], [-0.768, 6.348, 10.984], [-6.043, 6.208, 11.009], [-3.314, 9.004, 11.034], [-2.758, 4.254, 12.455], [1.249, 2.908, 12.452], [1.276, 5.587, 12.423], [-1.427, 5.578, 12.455], [-5.392, 6.984, 12.45], [-4.081, 8.308, 12.48], [-4.058, 10.958, 12.458], [-1.407, 8.26, 12.478], [-0.02, 1.64, 12.552], [-0.715, 0.923, 14.063], [-3.403, 3.582, 14.064], [-6.068, 6.282, 14.076], [-0.736, 6.244, 14.064], [-3.416, 8.95, 14.085], [1.943, 3.598, 14.054], [-6.079, 8.942, 14.038], [-3.413, 6.274, 14.064], [-0.744, 3.591, 14.05], [-1.403, 8.28, 15.667], [-4.082, 10.962, 15.666], [1.277, 5.602, 15.656], [-2.738, 4.25, 15.678], [-5.413, 6.938, 15.681], [-0.059, 1.582, 15.672], [-1.396, 5.599, 15.671], [-4.074, 8.282, 15.684], [1.278, 2.922, 15.663], [-3.402, 6.272, 17.289], [-6.086, 8.944, 17.282], [-0.727, 3.594, 17.273], [-0.727, 6.268, 17.274], [-3.41, 8.945, 17.293], [1.942, 3.591, 17.267], [-3.407, 3.6, 17.282], [-6.086, 6.266, 17.289], [-0.723, 0.918, 17.265]]}}, {"contact_face": "(10-10)", "contact_strains_percent": [5.5, -4.3], "area_angstrom2": 96.6, "formula": "B64Ge95Lu41", "electron_barrier_eV": 0.42, "hole_barrier_eV": 0.23, "interface_energy_J_per_m2": 1.15, "depth_of_the_deepest_atom_whose_bonding_differs_from_the_bulks_angstrom": 4.2, "k_mesh": [4, 2, 1], "largest_force_eV_per_angstrom": 0.09, "relaxation_settled": true, "thickest_mixed_layer_angstrom": 2.2, "contact_atoms": 105, "contact_atoms_over_3.6_angstrom_from_the_semiconductors": 68, "structure_from_the_learned_potential": {"lattice_angstrom": [[-8.027, 0.0, 0.0], [-4.013, -12.04, 0.0], [2.355, -1.001, 35.573]], "species": ["Lu", "Lu", "Lu", "Lu", "Lu", "Lu", "Lu", "Lu", "B", "B", "B", "B", "B", "B", "B", "B", "B", "B", "B", "B", "B", "B", "B", "B", "Lu", "Lu", "Lu", "Lu", "Lu", "Lu", "Lu", "Lu", "Ge", "Ge", "Ge", "Ge", "Ge", "Ge", "Ge", "Ge", "Ge", "Ge", "Ge", "Ge", "Ge", "Ge", "Ge", "Ge", "Ge", "Ge", "Ge", "Ge", "Ge", "Ge", "Ge", "Ge", "Ge", "Ge", "Ge", "Ge", "Ge", "Ge", "Ge", "Ge", "Ge", "Ge", "Ge", "Ge", "Ge", "Ge", "Ge", "Ge", "Ge", "Ge", "Ge", "Ge", "Ge", "Ge", "Ge", "Ge", "Ge", "Ge", "Ge", "Ge", "Ge", "Ge", "Ge", "Ge", "Ge", "Ge", "Ge", "Ge", "Ge", "Ge", "Ge", "Ge", "Ge", "Ge", "Ge", "Ge", "Ge", "Ge", "Ge", "Ge", "Ge", "Ge", "Ge", "Ge", "Ge", "Ge", "Ge", "Ge", "Ge", "Ge", "Ge", "Lu", "Ge", "Ge", "Ge", "Ge", "Ge", "Ge", "Ge", "Ge", "Ge", "Ge", "Ge", "Ge", "Lu", "Lu", "Lu", "Lu", "Lu", "Lu", "Lu", "Lu", "B", "B", "B", "B", "B", "B", "B", "B", "B", "B", "B", "B", "B", "B", "B", "B", "Lu", "Lu", "Lu", "Lu", "Lu", "Lu", "Lu", "Lu", "B", "B", "B", "B", "B", "B", "B", "B", "B", "B", "B", "B", "B", "B", "B", "B", "Lu", "Lu", "Lu", "Lu", "Lu", "Lu", "Lu", "Lu", "B", "B", "B", "B", "B", "B", "B", "B", "B", "B", "B", "B", "B", "B", "B", "B"], "cartesian_positions_angstrom": [[-7.163, -11.216, -15.686], [-8.146, -8.191, -15.672], [-5.632, -3.693, -15.664], [-6.648, -0.659, -15.667], [-2.128, -2.185, -15.661], [-9.138, -5.194, -15.646], [-3.645, -9.708, -15.655], [-4.622, -6.692, -15.642], [-6.87, -5.934, -14.782], [-4.39, -1.426, -14.758], [-5.913, -8.966, -14.763], [-9.391, -10.441, -14.754], [-7.888, -2.922, -14.737], [-10.397, -7.448, -14.694], [-4.906, -11.973, -14.69], [-3.364, -4.448, -14.646], [-6.408, -7.471, -13.96], [-9.935, -8.956, -13.931], [-8.902, -11.955, -13.908], [-7.373, -4.405, -13.896], [-5.408, -10.485, -13.901], [-8.453, -1.44, -13.882], [-3.849, -2.932, -13.874], [-2.801, -5.942, -13.833], [-6.144, -2.162, -12.918], [-2.81, -0.751, -12.853], [-7.674, -9.724, -12.817], [-1.519, -3.686, -12.79], [-5.246, -5.207, -12.766], [-4.414, -8.26, -12.77], [-8.293, -6.548, -12.715], [-10.923, -11.112, -12.74], [-9.94, -8.595, -11.775], [-5.339, -10.697, -11.656], [-2.929, -6.129, -11.584], [-8.265, -1.269, -11.445], [-3.968, -3.053, -11.423], [-6.613, -6.033, -10.174], [-6.056, -2.107, -10.081], [-2.127, -2.006, -9.982], [-9.272, -10.07, -9.913], [-9.246, -5.95, -9.792], [-6.714, -10.011, -9.763], [-5.996, -0.058, -8.637], [-6.114, -4.107, -8.619], [-6.095, -7.916, -8.594], [-9.841, -8.027, -8.512], [-1.885, -3.975, -8.498], [-2.168, -0.008, -8.482], [-3.98, -8.011, -7.257], [-4.03, -4.081, -7.222], [-4.035, -11.992, -7.21], [-4.116, -0.065, -7.024], [-7.974, -3.935, -7.021], [-7.952, -8.002, -6.978], [-8.024, -5.969, -5.633], [-8.017, -1.912, -5.677], [-4.004, -6.05, -5.732], [-4.029, -2.105, -5.69], [-8.024, -10.058, -5.646], [-4.016, -9.994, -5.746], [-6.02, -10.033, -4.257], [-6.02, -6.02, -4.257], [-10.033, -10.033, -4.257], [-2.007, -6.02, -4.257], [-2.007, -2.007, -4.257], [-6.02, -2.007, -4.257], [-6.02, -8.027, -2.838], [-6.02, -4.013, -2.838], [-10.033, -8.027, -2.838], [-2.007, -4.013, -2.838], [-2.007, 0.0, -2.838], [-6.02, 0.0, -2.838], [-4.013, -12.04, -1.419], [-4.013, -8.027, -1.419], [-8.027, -12.04, -1.419], [-8.027, -8.027, -1.419], [-8.027, -4.013, -1.419], [-4.013, -4.013, -1.419], [-4.013, -10.033, 0.0], [-4.013, -6.02, 0.0], [-8.027, -10.033, 0.0], [-8.027, -6.02, 0.0], [-8.027, -2.007, 0.0], [-4.013, -2.007, 0.0], [-6.02, -2.007, 1.419], [-10.033, -10.033, 1.419], [-2.007, -2.007, 1.419], [-6.02, -10.033, 1.419], [-6.02, -6.02, 1.419], [-2.007, -6.02, 1.419], [-6.02, 0.0, 2.838], [-10.033, -8.027, 2.838], [-2.007, 0.0, 2.838], [-6.02, -8.027, 2.838], [-6.02, -4.013, 2.838], [-2.007, -4.013, 2.838], [-4.013, -4.013, 4.257], [-8.027, -12.04, 4.257], [-8.027, -4.013, 4.257], [-4.013, -12.04, 4.257], [-4.013, -8.027, 4.257], [-8.027, -8.027, 4.257], [-3.987, -2.013, 5.674], [-7.929, -10.021, 5.623], [-8.037, -1.982, 5.739], [-3.946, -10.068, 5.724], [-4.13, -6.034, 5.654], [-8.074, -6.009, 5.748], [-9.874, -9.958, 7.069], [-5.995, -10.336, 7.104], [-2.182, -5.937, 7.116], [-5.942, -2.038, 7.169], [-6.014, -6.161, 7.256], [-2.083, -2.019, 7.264], [-7.715, -3.964, 8.186], [-9.36, -11.969, 8.367], [-3.079, -4.045, 8.505], [-6.069, -8.38, 8.525], [-10.064, -7.925, 8.54], [-2.588, -0.063, 8.825], [-5.2, -5.157, 9.618], [-6.013, -2.435, 10.101], [-4.015, -8.622, 9.847], [-11.138, -11.53, 10.124], [-7.62, -9.663, 10.182], [-8.496, -6.873, 10.246], [-1.463, -4.139, 10.351], [-4.603, -0.13, 11.296], [-8.428, -1.716, 11.394], [-3.017, -6.25, 11.457], [-3.772, -3.173, 11.512], [-5.346, -10.754, 11.447], [-7.162, -4.679, 11.581], [-6.176, -7.618, 11.488], [-9.879, -9.188, 11.535], [-11.0, -11.47, 12.481], [-7.519, -9.887, 12.542], [-8.588, -6.941, 12.562], [-1.53, -3.964, 12.582], [-6.087, -2.454, 12.553], [-2.536, -0.93, 12.579], [-4.036, -8.446, 12.658], [-5.022, -5.414, 12.689], [-6.55, -0.94, 13.322], [-3.547, -9.967, 13.361], [-7.027, -11.445, 13.367], [-2.042, -2.428, 13.4], [-8.056, -8.437, 13.388], [-9.061, -5.447, 13.4], [-5.525, -3.918, 13.434], [-4.539, -6.943, 13.446], [-9.297, -10.715, 14.3], [-4.291, -1.662, 14.313], [-0.775, -0.176, 14.304], [-7.802, -3.172, 14.332], [-5.802, -9.208, 14.331], [-10.298, -7.685, 14.348], [-3.284, -4.683, 14.359], [-6.805, -6.199, 14.36], [-8.045, -8.443, 15.292], [-4.534, -6.949, 15.319], [-9.054, -5.439, 15.293], [-6.543, -0.919, 15.262], [-7.043, -11.448, 15.284], [-3.531, -9.964, 15.276], [-5.537, -3.919, 15.312], [-2.032, -2.432, 15.291], [-7.548, -9.948, 16.184], [-4.034, -8.455, 16.192], [-8.549, -6.942, 16.203], [-6.04, -2.419, 16.186], [-2.532, -0.921, 16.178], [-11.058, -11.464, 16.168], [-5.036, -5.432, 16.207], [-1.525, -3.934, 16.196], [-5.292, -10.708, 17.107], [-9.806, -9.205, 17.119], [-6.294, -7.698, 17.127], [-3.786, -3.176, 17.123], [-8.301, -1.675, 17.112], [-4.794, -0.17, 17.11], [-2.778, -6.192, 17.132], [-7.297, -4.685, 17.128], [-7.546, -9.949, 18.052], [-4.03, -8.453, 18.047], [-8.544, -6.941, 18.072], [-6.041, -2.42, 18.055], [-2.533, -0.921, 18.041], [-11.06, -11.463, 18.045], [-5.031, -5.431, 18.055], [-1.524, -3.935, 18.06], [-7.05, -11.449, 18.938], [-3.542, -9.97, 18.94], [-8.046, -8.443, 18.974], [-5.537, -3.922, 18.953], [-2.033, -2.438, 18.945], [-6.546, -0.926, 18.962], [-4.526, -6.939, 18.941], [-9.04, -5.439, 18.976]]}, "structure_relaxed_in_r2scan": {"lattice_angstrom": [[-8.027, 0.0, 0.0], [-4.013, -12.04, 0.0], [2.376, -1.037, 35.58]], "species": ["Lu", "Lu", "Lu", "Lu", "Lu", "Lu", "Lu", "Lu", "B", "B", "B", "B", "B", "B", "B", "B", "B", "B", "B", "B", "B", "B", "B", "B", "Lu", "Lu", "Lu", "Lu", "Lu", "Lu", "Lu", "Lu", "Ge", "Ge", "Ge", "Ge", "Ge", "Ge", "Ge", "Ge", "Ge", "Ge", "Ge", "Ge", "Ge", "Ge", "Ge", "Ge", "Ge", "Ge", "Ge", "Ge", "Ge", "Ge", "Ge", "Ge", "Ge", "Ge", "Ge", "Ge", "Ge", "Ge", "Ge", "Ge", "Ge", "Ge", "Ge", "Ge", "Ge", "Ge", "Ge", "Ge", "Ge", "Ge", "Ge", "Ge", "Ge", "Ge", "Ge", "Ge", "Ge", "Ge", "Ge", "Ge", "Ge", "Ge", "Ge", "Ge", "Ge", "Ge", "Ge", "Ge", "Ge", "Ge", "Ge", "Ge", "Ge", "Ge", "Ge", "Ge", "Ge", "Ge", "Ge", "Ge", "Ge", "Ge", "Ge", "Ge", "Ge", "Ge", "Ge", "Ge", "Ge", "Ge", "Ge", "Lu", "Ge", "Ge", "Ge", "Ge", "Ge", "Ge", "Ge", "Ge", "Ge", "Ge", "Ge", "Ge", "Lu", "Lu", "Lu", "Lu", "Lu", "Lu", "Lu", "Lu", "B", "B", "B", "B", "B", "B", "B", "B", "B", "B", "B", "B", "B", "B", "B", "B", "Lu", "Lu", "Lu", "Lu", "Lu", "Lu", "Lu", "Lu", "B", "B", "B", "B", "B", "B", "B", "B", "B", "B", "B", "B", "B", "B", "B", "B", "Lu", "Lu", "Lu", "Lu", "Lu", "Lu", "Lu", "Lu", "B", "B", "B", "B", "B", "B", "B", "B", "B", "B", "B", "B", "B", "B", "B", "B"], "cartesian_positions_angstrom": [[-7.181, -11.215, -15.68], [-8.169, -8.182, -15.67], [-5.652, -3.681, -15.642], [-6.667, -0.659, -15.654], [-2.154, -2.186, -15.643], [-9.158, -5.176, -15.634], [-3.671, -9.703, -15.679], [-4.638, -6.693, -15.63], [-6.888, -5.928, -14.792], [-4.407, -1.414, -14.766], [-5.929, -8.957, -14.777], [-9.428, -10.441, -14.789], [-7.923, -2.923, -14.732], [-10.421, -7.449, -14.704], [-4.935, -11.962, -14.696], [-3.37, -4.436, -14.637], [-6.429, -7.465, -13.962], [-9.967, -8.962, -13.936], [-8.925, -11.94, -13.941], [-7.396, -4.407, -13.9], [-5.434, -10.472, -13.904], [-8.484, -1.424, -13.852], [-3.88, -2.913, -13.844], [-2.814, -5.941, -13.809], [-6.175, -2.145, -12.907], [-2.857, -0.731, -12.845], [-7.689, -9.708, -12.852], [-1.541, -3.665, -12.796], [-5.248, -5.21, -12.765], [-4.416, -8.266, -12.782], [-8.252, -6.495, -12.664], [-10.942, -11.086, -12.792], [-9.924, -8.571, -11.778], [-5.344, -10.698, -11.636], [-2.949, -6.183, -11.539], [-8.305, -1.095, -11.45], [-3.959, -3.075, -11.378], [-6.622, -6.03, -10.146], [-6.079, -2.201, -10.089], [-2.087, -2.007, -9.982], [-9.294, -10.046, -9.91], [-9.247, -5.979, -9.762], [-6.747, -10.011, -9.771], [-5.984, -0.109, -8.665], [-6.079, -4.136, -8.576], [-6.111, -7.926, -8.578], [-9.851, -8.036, -8.468], [-1.878, -3.991, -8.482], [-2.166, -0.007, -8.481], [-3.997, -8.033, -7.232], [-4.014, -4.085, -7.189], [-4.023, -12.019, -7.219], [-4.115, -0.075, -7.033], [-7.962, -3.945, -7.013], [-7.956, -8.013, -6.96], [-8.023, -5.977, -5.632], [-8.016, -1.93, -5.676], [-3.999, -6.058, -5.721], [-4.029, -2.099, -5.685], [-8.026, -10.071, -5.648], [-4.016, -10.023, -5.746], [-6.02, -10.033, -4.257], [-6.02, -6.02, -4.257], [-10.033, -10.033, -4.257], [-2.007, -6.02, -4.257], [-2.007, -2.007, -4.257], [-6.02, -2.007, -4.257], [-6.02, -8.027, -2.838], [-6.02, -4.013, -2.838], [-10.033, -8.027, -2.838], [-2.007, -4.013, -2.838], [-2.007, 0.0, -2.838], [-6.02, 0.0, -2.838], [-4.013, -12.04, -1.419], [-4.013, -8.027, -1.419], [-8.027, -12.04, -1.419], [-8.027, -8.027, -1.419], [-8.027, -4.013, -1.419], [-4.013, -4.013, -1.419], [-4.013, -10.033, 0.0], [-4.013, -6.02, 0.0], [-8.027, -10.033, 0.0], [-8.027, -6.02, 0.0], [-8.027, -2.007, 0.0], [-4.013, -2.007, 0.0], [-6.02, -2.007, 1.419], [-10.033, -10.033, 1.419], [-2.007, -2.007, 1.419], [-6.02, -10.033, 1.419], [-6.02, -6.02, 1.419], [-2.007, -6.02, 1.419], [-6.02, 0.0, 2.838], [-10.033, -8.027, 2.838], [-2.007, 0.0, 2.838], [-6.02, -8.027, 2.838], [-6.02, -4.013, 2.838], [-2.007, -4.013, 2.838], [-4.013, -4.013, 4.257], [-8.027, -12.04, 4.257], [-8.027, -4.013, 4.257], [-4.013, -12.04, 4.257], [-4.013, -8.027, 4.257], [-8.027, -8.027, 4.257], [-3.992, -2.009, 5.661], [-7.941, -10.011, 5.619], [-8.005, -1.964, 5.718], [-3.968, -10.055, 5.732], [-4.121, -6.024, 5.645], [-8.084, -6.004, 5.764], [-9.883, -9.929, 7.068], [-6.019, -10.265, 7.123], [-2.2, -5.904, 7.137], [-5.92, -2.001, 7.172], [-5.988, -6.071, 7.277], [-2.062, -1.925, 7.22], [-7.781, -3.875, 8.141], [-9.345, -11.929, 8.361], [-3.021, -3.937, 8.487], [-6.078, -8.277, 8.538], [-10.071, -7.905, 8.562], [-2.638, 0.001, 8.829], [-5.141, -5.179, 9.587], [-6.019, -2.433, 10.078], [-4.028, -8.765, 9.828], [-11.146, -11.607, 10.107], [-7.625, -9.681, 10.202], [-8.48, -6.853, 10.247], [-1.447, -4.258, 10.355], [-4.579, -0.165, 11.305], [-8.427, -1.78, 11.419], [-3.042, -6.301, 11.462], [-3.783, -3.214, 11.532], [-5.357, -10.836, 11.462], [-7.111, -4.684, 11.567], [-6.195, -7.672, 11.51], [-9.862, -9.202, 11.542], [-10.996, -11.506, 12.477], [-7.534, -9.946, 12.537], [-8.607, -6.974, 12.55], [-1.535, -3.996, 12.575], [-6.088, -2.502, 12.563], [-2.533, -0.974, 12.599], [-4.049, -8.49, 12.647], [-5.018, -5.461, 12.707], [-6.543, -0.976, 13.326], [-3.539, -10.009, 13.362], [-7.03, -11.486, 13.399], [-2.039, -2.472, 13.42], [-8.05, -8.468, 13.379], [-9.067, -5.481, 13.399], [-5.535, -3.96, 13.467], [-4.545, -6.984, 13.468], [-9.296, -10.743, 14.291], [-4.294, -1.702, 14.311], [-0.77, -0.218, 14.293], [-7.805, -3.213, 14.342], [-5.804, -9.251, 14.322], [-10.294, -7.728, 14.338], [-3.278, -4.711, 14.357], [-6.81, -6.236, 14.346], [-8.048, -8.474, 15.282], [-4.535, -6.99, 15.31], [-9.05, -5.472, 15.279], [-6.541, -0.949, 15.254], [-7.04, -11.476, 15.278], [-3.532, -10.0, 15.269], [-5.538, -3.954, 15.313], [-2.031, -2.473, 15.288], [-7.549, -9.975, 16.176], [-4.04, -8.494, 16.185], [-8.55, -6.973, 16.194], [-6.038, -2.453, 16.195], [-2.533, -0.955, 16.176], [-11.057, -11.494, 16.159], [-5.036, -5.465, 16.202], [-1.524, -3.972, 16.2], [-5.287, -10.736, 17.116], [-9.804, -9.23, 17.13], [-6.296, -7.73, 17.146], [-3.781, -3.208, 17.13], [-8.298, -1.704, 17.111], [-4.795, -0.202, 17.112], [-2.778, -6.222, 17.138], [-7.296, -4.72, 17.135], [-7.548, -9.975, 18.054], [-4.031, -8.486, 18.062], [-8.547, -6.964, 18.09], [-6.044, -2.451, 18.072], [-2.536, -0.958, 18.054], [-11.06, -11.493, 18.053], [-5.027, -5.459, 18.076], [-1.525, -3.974, 18.083], [-7.053, -11.473, 18.95], [-3.54, -9.999, 18.958], [-8.053, -8.469, 18.992], [-5.542, -3.946, 18.978], [-2.03, -2.474, 18.969], [-6.545, -0.956, 18.982], [-4.525, -6.967, 18.969], [-9.044, -5.469, 19.002]]}}], "notes_on_the_results": {"notes": ["at electron barriers under 0.28 eV the Fermi level is inside r²SCAN's own conduction band, whose electrons may hold the barrier up", "at hole barriers under 0.02 eV the Fermi level is inside r²SCAN's own valence band, whose holes may hold the barrier up", "in 1 of its 4 cells the two crystals have mixed, so the interface isn't abrupt: the barrier there is that of the mixed layer found, and not of the contact's own crystal and face, and the interface energy includes the heat of that reaction, as far as this thin cell and short search let it go", "the search could add or remove atoms at the chemical potentials given, as if from a reservoir, and the interface energy includes what that gained; had the two crystals been their only source, with pure elements left over, the same cells would give 2.23 J/m², or less if those elements reacted in turn"]}, "run_times": ["structure search with the learned potential PET-MAD, 5 runs (113 to 207 atoms): 553 to 1,503 s each on 16 vCPUs (AMD EPYC, Intel Xeon).", "r²SCAN relaxation in our DFT code, 4 runs (113 to 200 atoms): 312 to 1,833 s each on 16 vCPUs (AMD EPYC).", "r²SCAN single point in our DFT code, 3 runs (113 to 167 atoms): 298 to 1,429 s each on 16 vCPUs (AMD EPYC).", "r²SCAN single point in our DFT code (200 atoms): 302 s on 60 vCPUs (AMD EPYC)."]}